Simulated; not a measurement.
{"formula": "CrBe2", "space_group": "P6_3/mmc", "property": "effective masses", "method": {"name": "r²SCAN without spin–orbit coupling or phonons, as the bare bands' conductivity masses, averaged over each edge's carriers at 300 K", "program": "The DFT code and BoltzTraP2 26.3.1", "known_error": "We have no test on magnets, whose masses depend strongly on the functional."}, "notes": ["A carrier's mass is the harmonic mean over directions.", "The distance to the next band is the least at one k-point, among the states within 0.1 eV of the edge.", "The moments are held in their order, which a real crystal may have lost at 300 K. Another order, even of nearly the same energy, can halve or double a heavy mass.", "Coordinates of k are in the reciprocal axes of the conventional cell.", "The remaining notes are on the crystal's structure and ground state.", "A real form can lie above another if it is made at high pressure or temperature. DFT can also misrank two forms, as r²SCAN puts rutile above anatase, and hcp Co above bcc.", "r²SCAN puts the magnetic metals Cr, Fe and Co too low in energy beside many of their compounds, so one that has been made can seem unstable, most of all where that element is among its competing phases.", "In an intermetallic compound, boride, carbide or silicide of a transition metal, the gap in r²SCAN can be too wide as well as too narrow.", "r²SCAN can choose the wrong magnetic order, or give one to a crystal that really has none."], "caution": "Some of these results are doubtful; see the notes after them.", "values": {"electron_mass_mₑ": 1.6, "electron_masses_by_direction_mₑ": {"in the ab plane": 1.2, "along c": 3.0}, "electron_density_of_states_mass_mₑ": 6.9, "effective_density_of_conduction_states_at_300_K_per_cm3": 4.5e+20, "conduction_bottom_at": "near k = (0.26, 0.26, 0)", "distance_to_the_next_conduction_band_of_its_spin_eV": 0.0, "hole_mass_mₑ": 1.4, "hole_masses_by_direction_mₑ": {"in the ab plane": 1.3, "along c": 1.4}, "hole_density_of_states_mass_mₑ": 4.0, "effective_density_of_valence_states_at_300_K_per_cm3": 2e+20, "valence_top_at": "near k = (0.26, 0.26, 0)", "distance_to_the_next_valence_band_of_its_spin_eV": 0.86}, "structure": {"cell": {"a": 4.307, "c": 7.08}, "sites": [["Cr", "4f", "1/3", "2/3", 0.0646], ["Be", "2a", 0, 0, 0], ["Be", "6h", 0.8318, 0.6636, 0.25]], "relaxed_in": "r²SCAN", "starting_structure": "a calculated one from the Materials Project"}, "ground_state": {"method": "r²SCAN", "program": "dft", "energy_above_hull_meV_per_atom": 12, "magnetic_order": "antiferromagnetic"}, "notes_on_the_results": {"notes": ["HSE06 puts the conduction bottom at H, so the electrons' masses may differ from these.", "HSE06 puts the valence top at K, so the holes' masses may differ from these.", "The remaining notes are on the crystal's structure and ground state.", "The crystal lies 12 meV per atom above another structure of this formula, one from our own calculations in space group Fd-3m."]}, "run_times": {"this_property": ["r²SCAN single point with band energies, 5 runs (12 atoms, 486 k-points, spin-polarised): from 10 s (bands at 56 k-points) to 21 s (bands at 320 k-points) on 16 vCPUs (AMD EPYC), summing to 75 s.", "r²SCAN single point with band energies (12 atoms, 486 k-points, bands at 2 k-points, spin-polarised): 16 s on 4 vCPUs (AMD EPYC).", "BoltzTraP2, band interpolation and Boltzmann transport (12 atoms, 6 bands, 456 irreducible k-points): 8 s on 4 vCPUs (AMD EPYC).", "Together these used 22 vCPU-minutes."]}}